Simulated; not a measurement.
{"formula": "InGa2F9", "space_group": "P321", "property": "electronic permittivity and Born charges", "method": {"name": "HSE06 perturbation theory, with the ions held, on the structure from r²SCAN", "program": "our DFT code", "known_error": "In our tests of HSE06 on 19 crystals without moments, the electronic permittivity was typically 2% from the measured one, and at worst 35% too low."}, "notes": ["The indices and the reflectance, at normal incidence, hold well below the gap and above the vibrations, and the polarisability is by Clausius and Mossotti's relation. A single permittivity is a mean over directions, and the single index and the reflectance follow from the mean electronic permittivity. The principal indices are listed lowest first, and the birefringence is their spread.", "Tensors have x along a and y in the plane of a and b, and a Born tensor is that of the atom at its site's listed position, with a row for each direction of the field. An element's sites are numbered in the structure's order.", "The structure's stability wasn't tested in HSE06.", "The remaining notes are on the crystal's structure and ground state.", "The gap of a halide in r²SCAN is typically 25 to 35% too narrow, by our tests."], "structure": {"cell": {"a": 5.001, "c": 7.007}, "sites": [["In", "1a", 0, 0, 0], ["Ga", "2d", "1/3", "2/3", 0.3469], ["F", "3f", 0.6174, 0, 0.5], ["F", "6g", 0.0504, 0.3457, 0.1871]], "relaxed_in": "r²SCAN", "starting_structure": "a calculated one, made by putting other elements into a structure from the Materials Project or the Crystallography Open Database and relaxing it with the learned potential PET-OMat"}, "values": {"electronic_permittivity": 2.16, "refractive_index": 1.47, "principal_refractive_indices": [1.462, 1.462, 1.484], "birefringence": 0.023, "reflectance_below_the_gap": 0.036, "electronic_polarisability_Å3_per_formula_unit": 10.1, "electronic_permittivity_tensor": [[2.14, 0, 0], [0, 2.14, 0], [0, 0, 2.2]], "born_charges_e": [{"site": "In", "mean": 3.29, "tensor": [[3.17, 0, 0], [0, 3.17, 0], [0, 0, 3.54]]}, {"site": "Ga", "mean": 3.25, "tensor": [[3.2, -0.28, 0], [0.28, 3.2, 0], [0, 0, 3.34]]}, {"site": "F1", "mean": -1.09, "tensor": [[-0.75, 0, 0], [0, -1.39, -0.51], [0, -0.55, -1.12]]}, {"site": "F2", "mean": -1.09, "tensor": [[-0.75, -0.01, -0.03], [-0.03, -1.36, -0.55], [-0.02, -0.51, -1.14]]}]}, "ground_state": {"method": "r²SCAN", "program": "our DFT code", "energy_above_hull_meV_per_atom": 25, "magnetic_order": "none"}, "repeats": [{"of": "the electrons' response", "report": ["VASP calculated the response to a field from finite fields in HSE06, on the structure from r²SCAN.", "Electronic permittivity ε∞, with the ions held: 2.13 in the plane of a and b and 2.19 along c, with a mean of 2.15. Well below the gap and above the vibrations, the mean gives a refractive index of 1.465, and the birefringence is 0.022, with the higher index for a field along c.", "Born charges in e, as means over directions: In +3.30, Ga +3.25, F1 −1.09 (principal values −1.79, −0.76 and −0.72), F2 −1.09 (principal values −1.79, −0.76 and −0.72).", "VASP's response to a field is on a fixed k-mesh, and unlike our DFT code's has no test of its own error. We set its finite fields up to 2.5 times as strong as those from which VASP warns of tunnelling."]}], "run_times": {"this_property": ["Our DFT code, HSE06 single point (12 atoms, 18 k-points): 7 s on 16 vCPUs (AMD EPYC).", "Our DFT code, HSE06 DFPT permittivity and Born charges with their ground state (12 atoms, 18 k-points, further k-points of its own for the field's response): 28 s on 16 vCPUs (AMD EPYC).", "Together these used 9.3 vCPU-minutes."]}}